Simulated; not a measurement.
{"property": "formation energy and charge levels of a defect in a 2D semiconductor or insulator", "host": "monolayer SnS₂ (1T)", "formula": "SnS2", "defect": "Cu on a site of Sn beside a vacancy on a site of S", "symbol": "Cu_Sn–v_S", "series": ["Atoms on a site of Sn, beside a vacancy on a site of S, in monolayer SnS₂, with what is put in changing", "Monolayers with Cu on the site of a cation beside a vacancy on the site of an anion, with the host changing"], "method": "Plane-wave PAW DFT in our DFT code, on a free-standing monolayer that repeats only in its plane, with no symmetry and no vibrations. r²SCAN+rVV10 made 86 rough relaxations in a cell of 36 sites at one k-point, from different sites, remade bonds, random moves and net spins, and from the lowest neutral shapes among 120 relaxations in a learned potential. The search had no starts from the learned potential PET-MAD. In 3,051 other cases its starts gave a neutral form over 0.1 eV (4% of a typical gap) below the other first starts' in 1.0%, and such a form of another defect in 2.4%. That test covered only neutral states. r²SCAN+rVV10 relaxed the lowest few at each charge in the main cell of 108 sites at Γ, and HSE06, which has no dispersion here, relaxed the lowest few of those, and each charge's shape at the next. r²SCAN+rVV10 also tried HSE06's lowest. rev-vdW-DF2 relaxed only r²SCAN+rVV10's lowest, or failing that HSE06's. Each of these three functionals has its own lattice, which is held. Forces were brought under 0.025 eV/Å. The charges from −2 to +2 were tried. The screened hybrid is a single point on HSE06's structure. It is r²SCAN with a share of exact exchange that follows the sheet's calculated screening, from 13% at short range to 100% at long range. Spin–orbit coupling is only in the values that name it, which are single points with any moment along the normal. Each listed charge's lowest state in the main cell was tested by our DFT code's search for lower electronic states. A charged cell is corrected to a lone defect by our own form of the dielectric-slab correction (after Komsa and others, Phys. Rev. X 4, 031044), with r²SCAN+rVV10's static polarisabilities and the far atoms' potentials.", "lab_check_and_known_error": "This kind missed its lab check for levels, sites and ionisation energies, and passed it for the type of doping. The levels were measured by tunnelling in Mo and W dichalcogenides on substrates, while these sheets are free, and are themselves uncertain by 0.1 to 0.35 eV. With spin–orbit shifts added, HSE06's one-electron levels missed 21 measured depths by 0.30 eV on average (14% of the gap, against a mark of 10%), mostly by being shallower, and ordered 87% of clearly different pairs rightly. Its charge transition levels missed 12 by 0.29 eV (15%), the screened hybrid's by 0.27 (14%), and both ordered only 55% rightly. HSE06 had the measured type of doping in 24 of 26 cases, and the site, shape or spin in 10 of 14, some of them measured on thicker crystals, and two hosts' ionisation energies missed by 3% on average. Before doubtful measurements were set aside those were 25 of 29, 10 of 15 and, for three hosts, 6%. No formation energy was checked against a measurement. In r²SCAN+rVV10, and mostly in Mo and W dichalcogenides, a cell about twice as large moved formation energies and levels by 0.02 eV on average (under 1% of the mean energy or gap), though a shallow carrier's can move by 0.2. In that functional VASP repeated 49 formation energies to 0.02 eV on average (0.7% of their mean size), and 99 levels to under 0.01 eV (0.3% of the gap). In 59 cases from across this kind, a search with three times the starts found an HSE06 state that was over 0.1 eV lower (4% of a typical gap) at 10 of 195 charges, by up to 0.85 eV, though at none in a Mo or W dichalcogenide.", "definitions": "A defect counts as named while its guests stay near their sites and no other atom leaves its own by most of a bond. Other defects of the same atoms, such as swaps, weren't searched in full. Charge transition levels are thermodynamic, between the lowest shapes and spins found at each charge, and include the weakly screened energy of charging a sheet in vacuum. Of the band gaps, only the screened hybrid's and G₀W₀'s have that energy too, so a level just beyond another method's edge (a negative depth) can be inside a free sheet's gap. The screened hybrid's depths can be a few tenths of an eV too large, as its gap is mostly wider than G₀W₀'s and lacks spin–orbit coupling. A substrate or a dielectric would narrow the gap, and make donors and acceptors shallower. A carrier spreads over the cell if its mean weight on the outer half of the atoms is over 60% of that on all. A charge that is only such a carrier isn't counted, and a method that doesn't hold a charge has no value for its levels. A defect that is positive at mid-gap acts as a donor, and one that is negative as an acceptor, while a neutral one may still be a deep trap. There two charges are given where a level lies within 0.1 eV, and a neutral defect's spread carrier counts as given up. The screening length is 2π times the in-plane polarisability. One-electron levels are Kohn–Sham eigenvalues above that method's valence band, aligned by the far atoms with no charge correction. They're among the ten bands on either side of the last filled one, less those that spread over the cell. Without spin or spin–orbit coupling each holds two electrons. HSE06's solid reservoirs have r²SCAN+rVV10's cells, which are scaled to its own minimum unless they hold layers, chains or molecules. In a limit that is rich in one of the host's elements, the monolayer sets the other's, and no further compound is considered. A method in which the monolayer is unstable against its elements has no such limits. Heights count from the bent sheet, and nearest atoms are in Å from the defect's middle, with z along the normal. Moments are Hirshfeld's. A small v is a vacancy.", "notes": ["The charge +3 wasn't tried, and may be stable too."], "host_values": {"lattice_constants_Å": {"HSE06": [3.66], "r²SCAN+rVV10": [3.655], "rev-vdW-DF2": [3.683]}, "bonds_in_HSE06_Å": {"Sn–S": [2.56]}, "band_gap_eV": {"HSE06": 2.52, "screened hybrid": 3.58, "r²SCAN+rVV10": 1.95, "rev-vdW-DF2": 1.48, "r²SCAN+rVV10 with spin–orbit coupling": 1.96, "G₀W₀ from r²SCAN, on HSE06's structure": 3.38}, "valence_band_from_the_vacuum_eV": {"HSE06": -7.44, "screened hybrid": -8.03, "r²SCAN+rVV10": -7.11, "rev-vdW-DF2": -6.95, "r²SCAN+rVV10 with spin–orbit coupling": -7.11}, "static_screening_length_in_r²SCAN+rVV10_Å": 46.2, "carriers_trapped_by_the_perfect_sheet": {"about": "In the same cells and methods, the sheet with no defect was searched for a pair of holes or of electrons that traps itself, from joined atoms and broken bonds, and in HSE06 for a single carrier, from a few distortions. A positive depth means that they are lower trapped than in the band, and a negative one that the state is metastable. No barrier to trapping was calculated, and none of this was checked against a measurement.", "states": [{"carriers": "two holes", "structure_in_HSE06": "Of the host's atoms, these have drawn together: S–S from 3.66 to 2.11 Å. Of the host's atoms, these have drawn apart: S–Sn from 2.56 to 3.73 Å and S–Sn from 2.56 to 3.74 Å. The sheet bends by 0.2 Å across the cell.", "transition": "(+2/0)", "above_the_valence_band_eV": {"HSE06": 0.08, "screened hybrid": 0.51, "r²SCAN+rVV10": -0.37}}]}, "formation_energy_eV_per_formula_unit": {"HSE06": -1.36, "r²SCAN+rVV10": -1.38, "rev-vdW-DF2": -1.11}}, "formation_energy_when_neutral_eV": {"from fcc Cu, α-Sn and α-S": {"HSE06": 2.3, "r²SCAN+rVV10": 2.77, "rev-vdW-DF2": 2.45}, "on the two limits": "They are lower bounds, since a guest's own compounds with the host's elements may form first, which can raise them by several eV.", "Sn-rich, with Cu from fcc Cu": {"HSE06": 1.62, "r²SCAN+rVV10": 2.08, "rev-vdW-DF2": 1.89}, "S-rich, with Cu from fcc Cu": {"HSE06": 0.94, "r²SCAN+rVV10": 1.39, "rev-vdW-DF2": 1.34}}, "energy_to_part_it_into_its_two_neutral_defects_eV": {"HSE06": 2.35, "r²SCAN+rVV10": 2.04, "rev-vdW-DF2": 1.52}, "charge_with_the_Fermi_level_at_mid_gap": {"HSE06": "0", "screened hybrid": "0", "r²SCAN+rVV10": "0", "rev-vdW-DF2": "+1 or 0"}, "charges_stable_within_the_gap": {"HSE06": [2, 1, 0, -1], "screened hybrid": [2, 1, 0, -1]}, "charge_transition_levels": [{"transition": "(+2/+1)", "caution": "Some of these results are doubtful; see the notes after them.", "from_the_vacuum_eV": {"HSE06": -7.05, "screened hybrid": -7.29, "r²SCAN+rVV10": -7.5, "rev-vdW-DF2": -7.45, "r²SCAN+rVV10 with spin–orbit coupling": -7.5}, "above_the_valence_band_eV": {"HSE06": 0.39, "screened hybrid": 0.73, "r²SCAN+rVV10": -0.39, "rev-vdW-DF2": -0.5, "r²SCAN+rVV10 with spin–orbit coupling": -0.39}, "below_the_conduction_band_eV": {"HSE06": 2.13, "screened hybrid": 2.85, "r²SCAN+rVV10": 2.34, "rev-vdW-DF2": 1.98, "r²SCAN+rVV10 with spin–orbit coupling": 2.34}, "notes_on_the_results": {"caution": ["At the charge +2 the same atoms were 0.2 eV lower as another defect, in r²SCAN+rVV10's rough search, which isn't counted."]}}, {"transition": "(+1/0)", "from_the_vacuum_eV": {"HSE06": -6.65, "screened hybrid": -6.66, "r²SCAN+rVV10": -6.38, "rev-vdW-DF2": -6.28, "r²SCAN+rVV10 with spin–orbit coupling": -6.38}, "above_the_valence_band_eV": {"HSE06": 0.79, "screened hybrid": 1.36, "r²SCAN+rVV10": 0.73, "rev-vdW-DF2": 0.66, "r²SCAN+rVV10 with spin–orbit coupling": 0.73}, "below_the_conduction_band_eV": {"HSE06": 1.73, "screened hybrid": 2.22, "r²SCAN+rVV10": 1.22, "rev-vdW-DF2": 0.82, "r²SCAN+rVV10 with spin–orbit coupling": 1.23}}, {"transition": "(0/-1)", "from_the_vacuum_eV": {"HSE06": -5.09, "screened hybrid": -5.09, "r²SCAN+rVV10": -5.02, "rev-vdW-DF2": -5.23, "r²SCAN+rVV10 with spin–orbit coupling": -5.02}, "above_the_valence_band_eV": {"HSE06": 2.35, "screened hybrid": 2.94, "r²SCAN+rVV10": 2.09, "rev-vdW-DF2": 1.72, "r²SCAN+rVV10 with spin–orbit coupling": 2.09}, "below_the_conduction_band_eV": {"HSE06": 0.17, "screened hybrid": 0.65, "r²SCAN+rVV10": -0.14, "rev-vdW-DF2": -0.23, "r²SCAN+rVV10 with spin–orbit coupling": -0.13}}, {"transition": "(-1/-2)", "from_the_vacuum_eV": {"HSE06": -4.28, "screened hybrid": -4.4, "r²SCAN+rVV10": -4.43, "rev-vdW-DF2": -4.62, "r²SCAN+rVV10 with spin–orbit coupling": -4.43}, "above_the_valence_band_eV": {"HSE06": 3.17, "screened hybrid": 3.63, "r²SCAN+rVV10": 2.68, "rev-vdW-DF2": 2.33, "r²SCAN+rVV10 with spin–orbit coupling": 2.68}, "below_the_conduction_band_eV": {"HSE06": -0.64, "screened hybrid": -0.04, "r²SCAN+rVV10": -0.73, "rev-vdW-DF2": -0.85, "r²SCAN+rVV10 with spin–orbit coupling": -0.73}}], "agreement_of_the_methods": "HSE06, r²SCAN+rVV10 and rev-vdW-DF2 agree on the sign of the formation energy from the elements, and span 0.47 eV, or 17% of the largest. HSE06, screened hybrid, r²SCAN+rVV10 and rev-vdW-DF2 agree on its charge at mid-gap, though a level lies close to there. From the vacuum, the 4 functionals' (+2/+1) levels span 0.45 eV, or 18% of HSE06's gap. From the vacuum, the 4 functionals' (+1/0) levels span 0.38 eV, or 15% of HSE06's gap. From the vacuum, the 4 functionals' (0/-1) levels span 0.21 eV, or 8% of HSE06's gap. From the vacuum, the 4 functionals' (-1/-2) levels span 0.34 eV, or 13% of HSE06's gap.", "states": [{"charge": 2, "method": "HSE06", "net_spin_μB": 1, "structure": "One Cu lies 0.23 Å along the normal and 0.17 Å sideways from a site of Sn, with 5 S at 2.33 (×2), 2.37 (×2) and 2.46 Å. A site of S is empty, and around it Sn–Sn is 4.08 Å, against 3.66 Å in the perfect sheet. The two sites are 2.56 Å apart. Of the host's atoms, these have drawn together: S–S from 3.66 to 2.04 Å. Of the host's atoms, these have drawn apart: S–Sn from 2.56 to 3.62 Å (×2). The sheet bends by 0.2 Å across the cell.", "largest_moments_μB": ["Cu 0.35", "S 0.24", "S 0.24", "S 0.06", "S 0.06"], "Bader_charges_e": ["Cu +0.68"], "one_electron_levels_in_the_gap_eV": {"HSE06": ["0.11 (×2): up, filled, 87% on S, 6% on Cu, 6% on Sn", "0.53: up, filled, 82% on S, 15% on Cu", "0.15: down, filled, 92% on S, 7% on Sn", "0.20: down, filled, 78% on S, 18% on Cu, 5% on Sn", "2.42: down, empty, 66% on S, 28% on Cu, 6% on Sn"], "r²SCAN+rVV10 with spin–orbit coupling": ["0.07: filled", "0.13: filled", "0.35: filled", "0.49: filled", "0.78: filled", "1.66: empty"]}, "charge_correction_eV": 2.37, "nearest_atoms": ["Cu 0.00 -1.14 -0.32", "S 1.02 -2.13 1.57", "S -1.02 -2.13 1.57", "S -1.71 0.03 -1.36", "S 1.71 0.03 -1.36", "S 0.00 -3.27 -1.56", "Sn 2.04 2.28 -0.38", "Sn -2.04 2.28 -0.38", "S 1.82 4.17 1.27", "S -1.82 4.17 1.27", "Sn -1.70 -4.24 -0.04", "Sn 1.71 -4.24 -0.04", "S 0.00 3.19 -1.58", "S 3.65 1.15 1.25", "S -3.65 1.15 1.25", "Sn -3.82 -0.84 -0.32", "Sn 3.82 -0.84 -0.32"], "next_states_found": [{"higher_by_eV": {"HSE06": 0.73}, "net_spin_μB": 1, "structure": "One Cu lies on a site of Sn, with 5 S at 2.26 (×4) and 2.59 Å. Around a taken site of Sn, S–S has closed from 3.66 to 3.16 Å and S–S has closed from 3.66 to 3.22 Å. A site of S is empty, and around it Sn–Sn is 4.04 Å, against 3.66 Å in the perfect sheet. The two sites are 2.57 Å apart."}]}, {"charge": 1, "method": "HSE06", "net_spin_μB": 0, "structure": "One Cu lies 0.07 Å sideways from a site of Sn, with 5 S at 2.27 (×4) and 2.69 Å. Around a taken site of Sn, S–S has closed from 3.66 to 3.19 Å and S–S has closed from 3.66 to 3.20 Å. A site of S is empty, and around it Sn–Sn is 4.04 Å, against 3.66 Å in the perfect sheet. The two sites are 2.56 Å apart.", "Bader_charges_e": ["Cu +0.71"], "one_electron_levels_in_the_gap_eV": {"HSE06": ["0.30: up, filled, 87% on S, 8% on Cu", "1.73: up, empty, 69% on S, 26% on Cu", "0.30: down, filled, 87% on S, 8% on Cu", "1.73: down, empty, 69% on S, 26% on Cu"], "r²SCAN+rVV10 with spin–orbit coupling": ["0.45 (×2): filled", "1.12 (×2): empty"]}, "charge_correction_eV": 0.59, "nearest_atoms": ["Cu 0.00 -1.09 -0.08", "S 1.60 -1.99 1.26", "S -1.60 -1.99 1.26", "S 1.60 0.00 -1.27", "S -1.60 0.00 -1.27", "S 0.00 -3.26 -1.68", "Sn 2.02 2.24 -0.24", "Sn -2.02 2.24 -0.24", "Sn -1.75 -4.19 -0.21", "Sn 1.75 -4.19 -0.21", "S 0.00 3.17 -1.46", "S 1.82 4.17 1.37", "S -1.82 4.17 1.37", "S 3.60 1.14 1.40", "S -3.60 1.14 1.40", "Sn 3.60 -1.04 0.02", "Sn -3.60 -1.04 0.01"], "next_states_found": [{"higher_by_eV": {"HSE06": 0.22}, "net_spin_μB": 2, "structure": "One Cu lies 0.06 Å along the normal and 0.12 Å sideways from a site of Sn, with 5 S at 2.36 (×2) and 2.39 (×3) Å. A site of S is empty, and around it Sn–Sn is 4.07 Å, against 3.66 Å in the perfect sheet. The two sites are 2.57 Å apart."}]}, {"charge": 0, "method": "HSE06", "net_spin_μB": 1, "structure": "One Cu lies 0.14 Å sideways from a site of Sn, with 5 S at 2.40 (×4) and 2.57 Å. A site of S is empty, and around it Sn–Sn is 4.06 Å, against 3.66 Å in the perfect sheet. The two sites are 2.57 Å apart.", "largest_moments_μB": ["Cu 0.48", "S 0.13", "S 0.13", "S 0.10", "S 0.10"], "Bader_charges_e": ["Cu +0.77"], "one_electron_levels_in_the_gap_eV": {"HSE06": ["0.43: up, filled, 84% on S, 12% on Cu", "0.64: up, filled, 83% on S, 14% on Cu", "0.10: down, filled, 91% on S, 7% on Sn", "0.54: down, filled, 81% on S, 15% on Cu"], "r²SCAN+rVV10 with spin–orbit coupling": ["0.09: filled", "0.13 (×2): filled", "0.70: filled", "0.87: filled", "0.97: filled", "1.88: empty"]}, "nearest_atoms": ["Cu 0.00 -1.13 -0.08", "S -1.67 0.06 -1.33", "S 1.67 0.06 -1.33", "S 1.71 -2.00 1.36", "S -1.71 -2.00 1.36", "S 0.00 -3.21 -1.58", "Sn -2.03 2.25 -0.33", "Sn 2.03 2.25 -0.33", "Sn -1.76 -4.11 -0.08", "Sn 1.76 -4.11 -0.08", "S -1.81 4.18 1.30", "S 1.81 4.18 1.29", "Sn 3.58 -1.01 0.02", "Sn -3.58 -1.01 0.02", "S 3.62 1.20 1.37", "S -3.62 1.20 1.38", "S 0.00 3.21 -1.54"]}, {"charge": -1, "method": "HSE06", "net_spin_μB": 0, "structure": "One Cu lies 1.21 Å along the normal from a site of Sn, with 3 S at 2.22 (×2) and 2.24 Å. From it, that site's other neighbours are 2 S at 3.57 Å. A site of S is empty, and around it Sn–Sn is 4.13 Å, against 3.66 Å in the perfect sheet. The two sites are 2.56 Å apart. The sheet bends by 0.2 Å across the cell.", "Bader_charges_e": ["Cu +0.52"], "one_electron_levels_in_the_gap_eV": {"HSE06": ["0.09 (×2): filled, 84% on S, 9% on Cu, 7% on Sn", "0.15 (×2): filled, 88% on S, 8% on Sn, 5% on Cu", "0.47: filled, 78% on S, 17% on Cu, 5% on Sn", "0.60: filled, 77% on S, 17% on Cu, 7% on Sn", "0.71: filled, 66% on S, 29% on Cu, 5% on Sn", "0.80: filled, 75% on S, 20% on Cu, 5% on Sn"], "r²SCAN+rVV10 with spin–orbit coupling": ["0.14 (×2): filled", "0.29 (×2): filled", "0.37 (×2): filled", "0.68 (×2): filled", "0.76 (×2): filled", "0.86 (×2): filled", "1.00 (×2): filled"]}, "charge_correction_eV": 0.6, "nearest_atoms": ["Cu 0.00 -0.73 -1.25", "S 1.91 0.37 -1.52", "S -1.91 0.37 -1.52", "S 0.00 -2.95 -1.49", "S 1.96 -1.78 1.55", "S -1.96 -1.78 1.55", "Sn -2.06 2.52 -0.41", "Sn 2.06 2.52 -0.41", "Sn 1.79 -3.73 0.08", "Sn -1.78 -3.73 0.08", "S -1.81 4.45 1.23", "S 1.81 4.45 1.23", "Sn 3.58 -0.74 0.06", "Sn -3.58 -0.74 0.06", "S 3.62 1.52 1.35", "S -3.62 1.52 1.35", "S 0.00 3.46 -1.59"], "next_states_found": [{"higher_by_eV": {"HSE06": 0.26}, "net_spin_μB": 2, "structure": "One Cu lies 0.09 Å along the normal and 0.16 Å sideways from a site of Sn, with 5 S at 2.36, 2.41 (×3) and 2.58 Å. A site of S is empty, and around it Sn–Sn is 3.84 Å, against 3.66 Å in the perfect sheet. The two sites are 2.56 Å apart."}, {"higher_by_eV": {"HSE06": 0.27}, "net_spin_μB": 0, "structure": "One Cu lies 0.08 Å along the normal and 0.16 Å sideways from a site of Sn, with 5 S at 2.36, 2.42 (×2), 2.43 and 2.58 Å. A site of S is empty, and around it Sn–Sn is 3.85 Å, against 3.66 Å in the perfect sheet. The two sites are 2.56 Å apart. Its moments are opposed (a broken-symmetry state), so this isn't a true gap between multiplets."}]}, {"charge": -2, "method": "HSE06", "net_spin_μB": 1, "structure": "One Cu lies 0.13 Å along the normal and 0.19 Å sideways from a site of Sn, with 5 S at 2.34, 2.42 (×2), 2.45 and 2.59 Å. A site of S is empty, and around it Sn–Sn is 3.66 Å, against 3.66 Å in the perfect sheet. The two sites are 2.56 Å apart. The sheet bends by 0.2 Å across the cell.", "largest_moments_μB": ["Cu 0.48", "S 0.15", "S 0.14", "S 0.10", "S 0.08"], "Bader_charges_e": ["Cu +0.76"], "one_electron_levels_in_the_gap_eV": {"HSE06": ["0.01: up, filled, 92% on S, 7% on Sn", "0.13: up, filled, 92% on S, 8% on Sn", "0.20: up, filled, 92% on S, 8% on Sn", "0.24: up, filled, 92% on S, 7% on Sn", "0.52: up, filled, 83% on S, 12% on Cu, 5% on Sn", "0.92: up, filled, 83% on S, 14% on Cu", "1.32: up, filled, 66% on S, 33% on Sn", "0.04: down, filled, 91% on S, 7% on Sn", "0.12: down, filled, 91% on S, 8% on Sn", "0.15: down, filled, 92% on S, 8% on Sn", "0.22: down, filled, 92% on S, 8% on Sn", "0.34: down, filled, 91% on S, 6% on Sn", "0.64: down, filled, 80% on S, 15% on Cu, 5% on Sn", "1.34: down, filled, 66% on S, 33% on Sn"], "r²SCAN+rVV10 with spin–orbit coupling": ["0.06 (×3): filled", "0.10 (×3): filled", "0.15 (×2): filled", "0.17: filled", "0.22: filled", "0.26 (×2): filled", "0.36: filled", "0.82: filled", "1.00: filled", "1.21: filled", "1.30 (×2): filled"]}, "charge_correction_eV": 2.39, "nearest_atoms": ["Cu -0.04 -1.14 -0.18", "Sn -1.58 1.97 0.40", "S 1.72 -1.98 1.24", "S -1.74 -0.03 -1.35", "S 1.65 0.11 -1.44", "S -1.68 -2.07 1.35", "S 0.02 -3.27 -1.66", "Sn 1.96 2.33 -0.44", "Sn -1.75 -4.10 -0.12", "Sn 1.79 -4.10 -0.15", "Sn 3.54 -0.95 -0.10", "Sn -3.54 -0.99 0.04", "S 3.59 1.22 1.27", "S 1.91 4.21 1.32", "S 0.08 3.39 -1.58", "S -3.76 0.96 1.68", "S -1.71 4.61 1.67"], "next_states_found": [{"higher_by_eV": {"HSE06": 0.46}, "net_spin_μB": 3, "structure": "One Cu lies 0.13 Å along the normal and 0.17 Å sideways from a site of Sn, with 5 S at 2.39 (×2), 2.42 (×2) and 2.60 Å. A site of S is empty, and around it Sn–Sn is 3.61 Å, against 3.66 Å in the perfect sheet. The two sites are 2.56 Å apart."}]}], "lowest_neutral_shapes_of_the_search": [{"method": "r²SCAN+rVV10, roughly, in the small cell", "above_the_lowest_eV": 0.0, "net_spin_μB": 1, "structure": "One Cu lies 0.16 Å sideways from a site of Sn, with 5 S at 2.37 (×2), 2.40 (×2) and 2.54 Å. A site of S is empty, and around it Sn–Sn is 4.03 Å, against 3.66 Å in the perfect sheet. The two sites are 2.57 Å apart."}, {"method": "r²SCAN+rVV10, roughly, in the small cell", "above_the_lowest_eV": 1.47, "net_spin_μB": 1, "structure": "One Cu lies 0.15 Å along the normal and 0.29 Å sideways from a site of Sn, with 5 S at 2.31, 2.33 (×2), 2.36 and 2.45 Å. A site of S is empty, and around it Sn–Sn is 3.18 Å, against 3.66 Å in the perfect sheet. The two sites are 2.57 Å apart. Of the host's atoms, these have drawn together: S–S from 3.66 to 2.02 Å and Sn–Sn from 3.66 to 3.18 Å. Of the host's atoms, these have drawn apart: S–Sn from 2.57 to 3.62 Å and S–Sn from 2.57 to 3.73 Å."}, {"method": "r²SCAN+rVV10, roughly, in the small cell", "above_the_lowest_eV": 1.54, "net_spin_μB": 1, "structure": "One Cu lies 0.12 Å along the normal and 0.16 Å sideways from a site of Sn, with 5 S at 2.28, 2.30, 2.40, 2.42 and 2.62 Å. Around a taken site of Sn, S–S has closed from 3.66 to 3.19 Å. A site of S is empty, and around it Sn–Sn is 3.64 Å, against 3.66 Å in the perfect sheet. The two sites are 2.57 Å apart. Of the host's atoms, these have drawn together: S–S from 3.66 to 2.08 Å. Of the host's atoms, these have drawn apart: S–Sn from 2.57 to 3.39 Å and S–Sn from 2.57 to 3.59 Å."}], "run_times": ["r²SCAN+rVV10 single point in our DFT code (36 atoms): 12 s on 4 vCPUs (AMD EPYC).", "r²SCAN+rVV10 rough relaxations of the search, up to eight in turn, in our DFT code, 23 runs (35 atoms): 31 to 1,072 s each on 4 vCPUs (AMD EPYC 9755).", "relaxations with a learned potential, and not DFT (35 atoms): 3 s on one shared H100.", "r²SCAN+rVV10 single point in our DFT code, 7 runs (107 to 108 atoms): 27 to 154 s each on 16 vCPUs (AMD EPYC, AMD EPYC 9755, Intel Xeon 6975P-C).", "r²SCAN+rVV10 relaxation in our DFT code, 13 runs (107 atoms): 142 to 360 s each on 16 vCPUs (AMD EPYC 9755, Intel Xeon 6975P-C, Intel Xeon Platinum 8488C).", "HSE06 single point in our DFT code (108 atoms): 14 s on one H100.", "HSE06 relaxation in our DFT code, 20 runs (107 atoms): 12 to 43 s each on one H100.", "HSE06 search for a lower electronic state in our DFT code, 5 runs (107 atoms): 28 to 43 s each on one H100.", "r²SCAN+rVV10 search for a lower electronic state in our DFT code, 6 runs (107 atoms): 263 to 354 s each on 16 vCPUs (AMD EPYC 9755, Intel Xeon 6975P-C).", "screened hybrid single point in our DFT code (108 atoms): 26 s on one H200.", "screened hybrid single point with a search for a lower electronic state in our DFT code, 5 runs (107 atoms): 39 to 87 s each on one H100.", "rev-vdW-DF2 single point in our DFT code (108 atoms): 23 s on 16 vCPUs (AMD EPYC).", "rev-vdW-DF2 relaxation with a search for a lower electronic state in our DFT code, 5 runs (107 atoms): 89 to 332 s each on 16 vCPUs (AMD EPYC 9755, Intel Xeon 6975P-C).", "r²SCAN+rVV10 spin–orbit single point in our DFT code (108 atoms): 13 s on one H200.", "r²SCAN+rVV10 spin–orbit single point with a search for a lower electronic state in our DFT code, 5 runs (107 atoms): 16 to 26 s each on one H100."]}